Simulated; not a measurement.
{"title": "Infrared bands before and after a step. Dissociative adsorption, on bare hexagonal La₂O₃(0001): MoO₂Cl₂ dissociates at its bond to Cl", "sort": "dissociative adsorption", "process": "Steps of this sort occur in chemical vapour and atomic layer deposition. These molecules and this surface are one of many combinations that were calculated for comparison, and need not be a working process.", "equation": "MoO₂Cl₂ → MoO₂Cl* + Cl*", "notation": "A star marks what is bound to the surface.", "surface": "bare hexagonal La₂O₃(0001)", "molecules": ["MoO₂Cl₂, dichlorodioxomolybdenum"], "series": [{"series": "on several surfaces: MoO₂Cl₂ dissociates at its bond to Cl", "what_changes": "the surface", "here": "bare hexagonal La₂O₃(0001)"}], "method": {"structures": "The slab was cut from the bulk crystal, with 2 layers of five planes, of which the lowest is held. Its back is bare and relaxed. The cell has r²SCAN+rVV10's own lattice constants. A learned potential (or in a few steps a rule) proposed the step's product, and r²SCAN+rVV10 in our DFT code relaxed it and the surface before the step. Lower forms may exist. The periodic cell is 11.79 by 11.79 Å at 120°, with about 10 Å of vacuum along z. For this record each method relaxed all but the 45 held atoms again, in that same cell, by our quasi-Newton optimiser on VASP's forces, to 0.015 eV/Å unless a doubt says otherwise.", "dft": "Plane-wave PAW DFT in VASP 6.6.1, with a cutoff of 520 eV, the Γ point alone, Gaussian smearing of 0.01 eV, a dipole correction, and no spin unless a note says so. A value is r²SCAN+rVV10's unless it names another method.", "vibrations": "Each method's force constants are from central differences of its forces, at ±0.03 Å, or ±0.015 Å for an H on C, N, O, F or another H. Only the atoms whose positions are listed move: the added and the reacting groups, some other groups whose bond to H the step stretches, shortens or turns, and some of the atoms that hold them. The others are held in place, and atoms that a translation of the slab relates share their constants.", "bands": "A band gathers nearby modes with one assignment, and gives their summed intensity and their mean wavenumber, weighted by the intensities of r²SCAN+rVV10's modes. Another method's modes, and those with every moving H replaced by D, are matched by overlap, and left out where that is poor. Modes under 300 cm⁻¹ aren't given, nor the slab's own, nor most that are dark because like groups move out of phase. A band's coupling is the kinetic energy that the held neighbours would have as free masses, as a share of its own. It's stated from 4%, where the band is less sure, and the band is left out from 8%, or from 30% for a ligand's own motion. Some that are given still lie among the slab's own phonons, and would mix with them.", "assignments": "Our code makes the assignments, by each bond's share of the potential energy and the bends' kinetic energies. Shares are rough for bends, and for bonds in a ring or a bridge, so a name with a share under half is unsure too. “On” lists a group's bonded neighbours, and a dash says nothing of a bond's order. Symmetric and antisymmetric compare a bridge's bonds to like atoms, and otherwise the like bonds of the atom that is named first. A force constant is the Cartesian one between the bond's two atoms, along the bond, and not a valence one.", "intensities": "An intensity is the usual double-harmonic one, per mole of cells, for only the named directions of the field. The normal one is from the slope of the whole cell's dipole, so it includes the slab's screening, and is that for a field in the vacuum. The in-plane one sums both directions, from PBEsol's Born charges by perturbation theory, with no dipole correction. These are rough on so few k-points, and what their sum misses zero by is taken off the slab's own heavy atoms. "}, "known_errors": ["Against 27 measured bands of groups on oxides and nitrides, mostly as powders or films, r²SCAN+rVV10's wavenumbers (with anharmonicity for stretches of H, and otherwise harmonic) are a median 1.5% off, or 27 cm⁻¹, with 11 too high. 25 are within 6%, and the worst is 9% off. Of 24 differences of 20 cm⁻¹ or more between like bands, 19 have the right sign, and their median error is 60%. 2 more measured bands couldn't be matched with a calculated one. 1 hadn't finished, and couldn't turn the verdict. That missed our marks, which were a median of 2.5%, nine in ten within 6%, four signs in five, and differences to 50%.", "Intensities weren't checked on surfaces. In 21 measured bands of 8 small gases, r²SCAN+rVV10's are a median 18% off, and lie between 0.7 and 1.6 times the measured ones, which are themselves unsure by 10 to 20%.", "On 10 structures, letting one more shell of atoms move moved the bands above 1200 cm⁻¹ by a median of under 0.1% (at most 0.9%), and moved or split the lower ones by a median 0.7% (at most 7.4%). The former's intensities of over 10 km/mol changed by a median of under 1% (at most 87%).", "On 10 structures, a cutoff of 800 eV with finer grids (or on a metal a finer k-mesh and semicore shells) moved the bands above 1200 cm⁻¹ by a median 0.4% (at most 0.9%), and moved or split the lower ones by a median 0.2% (at most 2.1%). The former's intensities of over 10 km/mol changed by a median 3% (at most 25%).", "Wavenumbers are unscaled, and are for this one structure at rest, with its periodic images moving in phase. Overtones, Fermi resonances, line widths, temperature, other conformers and sites, and coupling to groups that are held are all left out."], "after_the_step": {"moving_atoms": "La₅MoO₄Cl₂", "modes_given": "9 of 36", "bands": [{"assignment": "symmetric Mo–O stretch of O on La and Mo", "at": "O90 O92 O93", "modes": 1, "harmonic_per_cm": {"r²SCAN+rVV10": 877, "rev-vdW-DF2": 849, "PBEsol": 853}, "normal_intensity_km_per_mol": {"r²SCAN+rVV10": 69, "rev-vdW-DF2": 64, "PBEsol": 61}, "in_plane_intensity_km_per_mol": {"PBEsol": 13}, "bond_Å": {"r²SCAN+rVV10": 1.762, "rev-vdW-DF2": 1.772, "PBEsol": 1.769}, "force_constant_eV_per_Å2": 33.8}, {"assignment": "antisymmetric Mo–O stretch of O on La and Mo", "at": "O90 O92 O93", "modes": 2, "harmonic_per_cm": {"r²SCAN+rVV10": 837, "rev-vdW-DF2": 815, "PBEsol": 817}, "range_per_cm": [834, 842], "normal_intensity_km_per_mol": {"r²SCAN+rVV10": 0.9, "rev-vdW-DF2": 0.9, "PBEsol": 0.8}, "in_plane_intensity_km_per_mol": {"PBEsol": 1300}, "bond_Å": {"r²SCAN+rVV10": 1.763, "rev-vdW-DF2": 1.773, "PBEsol": 1.77}, "force_constant_eV_per_Å2": 33.6}, {"assignment": "antisymmetric La–O stretch of O on three La and Mo", "at": "O72", "share_percent": 73, "mixed_with": "La–O stretch of O on La and Mo (25%)", "coupling_percent": 5, "modes": 2, "harmonic_per_cm": {"r²SCAN+rVV10": 490, "rev-vdW-DF2": 479, "PBEsol": 483}, "range_per_cm": [486, 493], "normal_intensity_km_per_mol": {"r²SCAN+rVV10": 0.1, "rev-vdW-DF2": 0.0, "PBEsol": 0.1}, "in_plane_intensity_km_per_mol": {"PBEsol": 660}, "bond_Å": {"r²SCAN+rVV10": 2.355, "rev-vdW-DF2": 2.354, "PBEsol": 2.363}, "force_constant_eV_per_Å2": 3.5}, {"assignment": "La–O stretch of O on La and Mo", "at": "O90 O92 O93", "share_percent": 54, "mixed_with": "Mo–O stretch of O on three La and Mo (19%)", "modes": 1, "harmonic_per_cm": {"r²SCAN+rVV10": 463, "rev-vdW-DF2": 450, "PBEsol": 463}, "normal_intensity_km_per_mol": {"r²SCAN+rVV10": 47, "rev-vdW-DF2": 50, "PBEsol": 36}, "bond_Å": {"r²SCAN+rVV10": 2.431, "rev-vdW-DF2": 2.434, "PBEsol": 2.393}, "force_constant_eV_per_Å2": 3.0}, {"assignment": "Mo–Cl stretch of Cl on Mo", "at": "Cl94", "share_percent": 78, "mixed_with": "La–O stretch of O on La and Mo (21%)", "modes": 1, "harmonic_per_cm": {"r²SCAN+rVV10": 389, "rev-vdW-DF2": 381, "PBEsol": 386}, "normal_intensity_km_per_mol": {"r²SCAN+rVV10": 9.2, "rev-vdW-DF2": 10, "PBEsol": 0.1}, "in_plane_intensity_km_per_mol": {"PBEsol": 0.0}, "bond_Å": {"r²SCAN+rVV10": 2.288, "rev-vdW-DF2": 2.29, "PBEsol": 2.286}, "force_constant_eV_per_Å2": 12.1}, {"assignment": "La–O stretch of O on La and Mo", "at": "O90 O92 O93", "share_percent": 75, "mixed_with": "antisymmetric La–O stretch of O on three La and Mo (23%)", "modes": 2, "harmonic_per_cm": {"r²SCAN+rVV10": 323, "rev-vdW-DF2": 317, "PBEsol": 326}, "range_per_cm": [318, 326], "normal_intensity_km_per_mol": {"r²SCAN+rVV10": 2.1, "rev-vdW-DF2": 4.7, "PBEsol": 0.7}, "in_plane_intensity_km_per_mol": {"PBEsol": 22}, "bond_Å": {"r²SCAN+rVV10": 2.432, "rev-vdW-DF2": 2.435, "PBEsol": 2.394}, "force_constant_eV_per_Å2": 3.0}], "strongest_left_out_for_their_coupling": ["Mo–O stretch of O on three La and Mo"], "agreement": "rev-vdW-DF2's wavenumbers lie a mean 2.5% below r²SCAN+rVV10's, and it agrees on the order of 7 of 7 pairs of bands 20 to 200 cm⁻¹ apart. PBEsol's wavenumbers lie a mean 1.1% below r²SCAN+rVV10's, and it agrees on the order of 7 of 7 pairs of bands 20 to 200 cm⁻¹ apart.", "positions_Å": "O72 3.95 9.11 14.90; La74 -0.12 4.50 14.30; La77 4.04 4.45 14.35; La78 1.89 8.05 14.45; La79 3.93 11.41 14.46; La81 5.95 7.90 14.54; O90 2.30 8.54 16.81; Mo91 3.91 9.17 17.11; O92 5.31 8.12 16.88; O93 4.12 10.89 16.82; Cl94 3.86 9.19 19.40; Cl95 1.94 5.50 16.06"}, "notes": ["No bands were calculated before the step, where the reacting site has only bare atoms."], "run_times": ["r²SCAN+rVV10 relaxation in VASP, after a rough warm-up in PBEsol (95 atoms): 2,083 s on 32 vCPUs (AMD EPYC).", "r²SCAN+rVV10 force constants and dipole derivatives by finite differences in VASP, after a rough warm-up in PBEsol, 3 runs (95 atoms): 11,427 to 12,888 s each on 32 vCPUs (AMD EPYC).", "rev-vdW-DF2 relaxation in VASP, after a rough warm-up in PBEsol (95 atoms): 3,792 s on 16 vCPUs (AMD EPYC).", "rev-vdW-DF2 force constants and dipole derivatives by finite differences in VASP, after a rough warm-up in PBEsol, 2 runs (95 atoms): 22,968 to 36,391 s each on 16 vCPUs (AMD EPYC).", "PBEsol relaxation in VASP, after a rough warm-up in PBEsol (95 atoms): 3,554 s on 16 vCPUs (AMD EPYC).", "PBEsol force constants and dipole derivatives by finite differences in VASP, after a rough warm-up in PBEsol, 2 runs (95 atoms): 4,908 to 16,998 s each on 16 vCPUs (AMD EPYC).", "PBEsol Born charges by perturbation theory in VASP, after a rough warm-up in PBEsol (95 atoms): 13,989 s on 16 vCPUs (Intel Xeon)."]}